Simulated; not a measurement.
{"film": "amorphous In–Ga oxide (In:Ga = 3:1)", "defect": "one H in an oxygen vacancy", "series": "Single H atoms in oxygen vacancies in amorphous In–Ga oxide (In:Ga = 3:1), from site to site", "method": "Plane-wave PAW DFT in our DFT code, at the one k-point (¼, ¼, ¼) and at the film's own fixed lattice. r²SCAN found the structures, with the middle of a smooth cutoff at 330 eV in the searches and then at 540 eV. HSE06, DD-PBE0 and HISS are single points at those structures, at 510 eV. DD-PBE0 has 1/ε∞ = 0.255 of exact exchange, by the film's calculated ε∞, and HISS is a double range-separated hybrid. An even number of electrons was relaxed without spin, and then tested for a lower magnetic state in r²SCAN, but in the hybrids only at saddles with a narrow gap. \"HSE06, relaxed\" is no single point, but has each structure converged again in HSE06. At each charge DFT relaxed starting structures about the site, and for a full shell that stayed there a learned potential proposed more. The lowest form at the site was taken, which needn't be the lowest in the cell. Where hops were searched, it then settled, step by step, into any lower minimum that it reaches with its electrons kept, either over less than 0.2 eV or, if that minimum is no hop away, by a way no higher than its lowest hop. Values are for the settled form unless they say otherwise. Only forms with the H on metal were searched, and a hydroxyl beside trapped electrons may lie lower. Further electrons count as the defect's if a metal within 4.2 Å of the H has a good share of them, so their trap may be a new bond beside it. Some starts at −1 moved metals or an O by 1 to 3 Å to make room for one, and how fast such a form arises is unknown. The learned potential followed up only the first round of those starts, and only where that gave a new or lower form. A formation energy has the Fermi level at the conduction edge, counts O from ½O₂ and H from ½H₂ at rest, and has Kumagai and Oba's correction for a charge's images. A level (q/q′) is the Fermi level at which those charges tie. Levels are counted from the same method's conduction edge in the perfect cell, with its atoms at rest, so a negative one is in the gap and a positive one in the band. That edge is at Γ, from a 2×2×2 mesh. Electrons that spread over more than a quarter of the atoms are the band's, and give no value. Atoms' shares and charges, lengths and harmonic wavenumbers are r²SCAN's. A free energy adds the ideal gas and three modes for each atom that comes or goes, and no other change in the film's vibrations or edges. To see whether the glass itself had relaxed, each full shell's form was undone, with any missing O put back in the best of up to 25 holes. A form one hop away wasn't, and may include such a gain. It's the end of one of the lowest few hops, and others may end lower. In, Ga and Zn count as bonded to O within 2.65, 2.35 and 2.5 Å, and to H within 2.45, 2.2 and 2.25. A bond to O is broken or made if it passes that by 0.15 Å on both sides. Coordinates are in Å from the O, the vacant site, the H or the middle of two H.", "film's_making": "The film is modelled by 8 cubic, periodic and stoichiometric cells of 180 atoms, with no surface and no hydrogen of their own. A learned potential cooled each from a melt, at 10 K/ps from 1,900 to 700 K, at no pressure. r²SCAN relaxed the cells to zero pressure, though a cube keeps a shear stress of about 1 GPa, and aged them: it put a vacancy (neutral, and +2) or a proton at each O, or a hydride beside each metal atom, relaxed, undid that and relaxed again, and kept any form that was over 0.04 eV lower with no O–O or metal–metal bond. A wider search can still find lower ones. A sputtered or ALD film isn't made so, and its structure may differ.", "known_errors": "At 34 sites r²SCAN's search was repeated with twice the effort and another seed. Of their 60 forms, 49 kept their energy within 0.05 eV. Seven came out lower, by up to 0.4 eV (about 30% of r²SCAN's gap), and four higher, by up to 0.75. Forms in five compositions were relaxed again in cells eight times as large, in r²SCAN at the lower cutoff and with no new search. Some bare vacancies then gave their electrons to the band, and fell by 0.4 to 1.5 eV (30% of r²SCAN's gap or more), so the small cell can hold forms that a film wouldn't. They were all three neutral ones whose filled level lay within 0.3 eV of the conduction edge, three of 13 from there to 0.7, and seven of nine at +1 within 0.6, but none of 13 deeper forms. With electrons kept at the defect, 39 levels moved by 0.05 eV (root mean square; 4% of that gap), and 81 formation energies by 0.06, but 20 others, in which more than five atoms move over 0.5 Å, by 0.18 (15%). At the same structures, 16 r²SCAN levels differed in VASP by 0.04 eV, and 40 formation energies by 0.07 (root mean squares; 3 and 5% of the gap). From each method's conduction edge, 29 levels lay on average 0.57 eV higher in r²SCAN than in the RPA with G₀W₀'s edge, and 0.40 higher in HSE06 (19 and 14% of G₀W₀'s gap). DD-PBE0's and HISS's differed from the RPA's by 2 and 5% of it (root mean squares), though their gaps are 17% wider. Those tests were made before starts that rearrange the film were added at −1. With about twice the starts, that form's energy then stayed within 0.05 eV at 11 of 16 sites, fell at two, by up to 0.7 eV (about half of r²SCAN's gap), and rose at three, by up to 0.5. In cells eight times as large, 20 forms with two electrons trapped beside one H were relaxed again too. Five of the nine whose filled level lay over r²SCAN's conduction edge or within 0.3 eV of it gave them to the band, but none of 11 deeper ones. With their electrons kept, their levels moved by 0.05 eV (root mean square; 3% of r²SCAN's gap). ", "lab_check": "We found no measured thermodynamic level or formation energy of this defect in an amorphous film, so those and their trends with composition are unchecked. In crystalline ZnO, r²SCAN makes H on an O site a shallow donor, as is observed. Five of hydrogen's harmonic wavenumbers in crystalline ZnO and In₂O₃ were 5.3% from measured ones in r²SCAN (root mean square, with the stretches' anharmonicity taken out), which just misses our bar of 5%. This defect's two were 8% low and 5% high. HSE06's gap of amorphous InGaZnO₄ is 21% under measured ones, and DD-PBE0's and HISS's are 8 to 9% over.", "cell": {"atoms": "In54 Ga18 O108", "side_Å": 13.21, "film's_density_g/cm³": 6.51}, "site": "cell 5, site 76 (In3Ga), an O that was chosen at random, apart from its cell's others", "that_O_in_the_perfect_film": {"its_metals_(and_how_many_O_each_has)": "Ga at 1.85 Å (5 O), In at 2.13 Å (6 O), In at 2.21 Å (6 O), In at 2.60 Å (6 O)", "Bader_charge_e": -1.32, "electron's_potential_energy_over_the_mean_at_O_eV": 0.03, "atoms_within_3.5_Å_xyz": "O 0.00 0.00 0.00; Ga -1.74 -0.40 0.50; In 0.78 -0.19 -1.97; In 1.01 1.86 0.62; In 0.51 -2.53 0.33; O 2.04 -1.64 -0.80; O -1.38 -2.27 1.16; O 1.97 1.66 -1.38; O -2.62 1.34 -0.12; O -2.53 -1.06 -1.06; O 2.63 0.54 1.22; O -2.02 0.16 2.26; O -0.59 1.44 -2.71; O 0.52 1.55 2.68; O 1.09 -2.08 2.44; Ga 3.36 -0.90 0.26; O -0.38 3.46 0.29"}, "cell's_gap_eV": {"r²SCAN": 1.24, "HSE06": 2.21, "DD-PBE0": 2.95, "HISS": 3.14, "HSE06, relaxed": 2.24}, "calculated_static_permittivity_in_the_correction": 15.0, "charges": [{"charge": "+1", "starting_structures": "27", "hydrogen_is": "H on metal", "hydrogen": [{"nearest_O_Å": 2.656, "its_metals": "Ga at 1.69 Å (4 O), In at 2.30 Å (5 O), In at 2.32 Å (5 O)", "Bader_charge_e": -0.52}], "from_the_chosen_site_Å": 0.21, "film's_change": {"furthest_move": "O by 0.30 Å"}, "atoms_within_3.5_Å_xyz": "H 0.00 0.00 0.00; Ga -1.55 -0.49 0.44; In 0.92 -0.32 -2.08; In 1.22 1.88 0.62; O 1.97 -1.62 -0.73; O -2.43 1.22 -0.15; O -2.29 -1.12 -1.16; O 1.97 1.47 -1.38; O -1.24 -2.35 1.03; O -1.85 0.02 2.21; In 0.62 -2.83 0.31; O 2.74 0.46 1.19; O 0.65 1.41 2.61; O -0.46 1.27 -2.75; O -0.22 3.36 0.25; In -1.52 2.75 -1.37; O 1.22 -2.21 2.38", "H's_wavenumbers_cm⁻¹": [1472, 724, 719], "formation_energy_eV": {"r²SCAN": 3.13, "HSE06": 3.08, "DD-PBE0": 3.41, "HISS": 3.68, "HSE06, relaxed": 3.11}, "of_which_the_images'_correction_in_r²SCAN_eV": 0.09, "to_add_for_a_free_energy_eV": {"for its O, against 0.2 bar of O₂": {"100 °C": -0.39}, "for its H, against 0.05 bar of H₂": {"100 °C": 0.3, "250 °C": 0.42}, "note": "Those two gases can't be in equilibrium together. In H₂, water sets a far lower potential for O, which wasn't calculated."}}, {"charge": "0", "starting_structures": "5, of which 4 gave electrons to the conduction band", "hydrogen_is": "H on metal", "hydrogen": [{"nearest_O_Å": 2.676, "its_metals": "Ga at 1.66 Å (4 O), In at 2.08 Å (5 O)", "Bader_charge_e": -0.51}], "trapped_electrons": {"of_the_highest_filled_level": "In with 4 O has 27% (and gains 0.49 e), In with 5 O has 11% (and gains 0.24 e)", "closest_of_those_metals": "In–In at 3.31 Å, against 3.29 in the perfect film"}, "from_the_chosen_site_Å": 0.41, "film's_change": {"furthest_move": "O by 2.03 Å", "move_over_0.5_Å": "4 O and 1 Ga", "bonds_broken": "2 In–O and 1 Ga–O", "bonds_made": "2 In–O and 3 Ga–O"}, "trapped_electrons'_Kohn–Sham_level_eV": {"r²SCAN": -0.17, "HSE06": -0.7, "DD-PBE0": -1.4, "HISS": -1.33, "HSE06, relaxed": -0.64}, "formation_energy_eV": {"r²SCAN": 6.39, "HSE06": 6.28, "DD-PBE0": 6.31, "HISS": 6.83, "HSE06, relaxed": 6.27}}, {"charge": "−1", "starting_structures": "104, of which 89 gave electrons to the conduction band and 1 went to another place or bonding", "hydrogen_is": "H on metal", "hydrogen": [{"nearest_O_Å": 2.7, "its_metals": "In at 2.00 Å (5 O), In at 2.01 Å (5 O)", "Bader_charge_e": -0.5}], "trapped_electrons": {"of_the_highest_filled_level": "Ga with 3 O has 24% (and gains 0.73 e), Ga with 4 O has 14% (and gains 0.50 e)", "closest_of_those_metals": "Ga–Ga at 2.80 Å, against 3.29 in the perfect film"}, "from_the_chosen_site_Å": 0.35, "film's_change": {"furthest_move": "O by 2.64 Å", "move_over_0.5_Å": "2 O and 2 Ga", "bonds_broken": "1 In–O and 2 Ga–O", "bonds_made": "2 In–O and 2 Ga–O"}, "atoms_within_3.5_Å_xyz": "H 0.00 0.00 0.00; In 1.04 1.53 0.76; In 0.75 -0.48 -1.81; Ga -2.14 -1.18 0.68; O 1.97 1.34 -1.27; O 1.89 -1.87 -0.57; O -2.69 0.66 -0.14; O -0.57 1.13 -2.58; O -1.80 -0.27 2.32; O 2.63 0.19 1.37; O -0.40 3.04 0.42; In 0.54 -3.05 0.49; O 0.57 1.24 2.83; In -1.68 2.43 -1.17; O -1.26 -2.82 1.49; O -0.64 -1.67 -2.97", "H's_wavenumbers_cm⁻¹": [1023, 963, 710], "trapped_electrons'_Kohn–Sham_level_eV": {"r²SCAN": -0.42, "HSE06": -0.97, "DD-PBE0": -1.67, "HISS": -1.55, "HSE06, relaxed": -1.06}, "formation_energy_eV": {"r²SCAN": 6.89, "HSE06": 6.57, "DD-PBE0": 6.27, "HISS": 6.75, "HSE06, relaxed": 6.53}, "of_which_the_images'_correction_in_r²SCAN_eV": 0.06, "to_add_for_a_free_energy_eV": {"for its O, against 0.2 bar of O₂": {"100 °C": -0.39}, "for its H, against 0.05 bar of H₂": {"100 °C": 0.28}, "note": "Those two gases can't be in equilibrium together. In H₂, water sets a far lower potential for O, which wasn't calculated."}}], "level_(+1/−1)_from_the_conduction_edge_eV": {"r²SCAN": 1.88, "HSE06": 1.74, "DD-PBE0": 1.43, "HISS": 1.54, "HSE06, relaxed": 1.71}, "stable_charge_at_the_conduction_edge,_before_any_hop": {"r²SCAN": "+1", "HSE06": "+1", "DD-PBE0": "+1", "HISS": "+1", "HSE06, relaxed": "+1"}, "those_methods_agree_on_it": true, "formation_energy_of_this_site's_vacancy_with_no_H,_before_any_settling_elsewhere,_by_charge_eV": {"+2": {"r²SCAN": 2.54, "HSE06": 2.65, "DD-PBE0": 3.32, "HISS": 3.78, "HSE06, relaxed": 2.7}, "0": {"r²SCAN": 4.16, "HSE06": 3.96, "DD-PBE0": 3.99, "HISS": 4.48, "HSE06, relaxed": 3.95}}, "energy_of_filling_it_from_H₂,_for_each_H,_with_electrons_at_the_conduction_edge_eV": {"from charge 0 to +1": {"r²SCAN": -1.03, "HSE06": -0.88, "DD-PBE0": -0.59, "HISS": -0.81, "HSE06, relaxed": -0.84}, "from charge +2 to +1": {"r²SCAN": 0.59, "HSE06": 0.43, "DD-PBE0": 0.09, "HISS": -0.11, "HSE06, relaxed": 0.41}}, "notes": ["At charge 0, in r²SCAN, the highest filled level lies over the conduction edge or within 0.6 eV of it, so in a larger cell the band may take its electrons.", "At charge −1, a start in which the vacancy or its H went to another place or bonding lay 0.6 eV lower in the search."], "note_on_the_runs": "A run of rough relaxations has up to four, with the time of all and the steps of the longest.", "run_times": ["rough r²SCAN relaxations of a search, in our DFT code, 14 runs (180 atoms): 62 to 433 s each on 8 vCPUs (AMD EPYC).", "relaxations with a learned potential, and not DFT (180 atoms): 8 s on one shared H100.", "rough r²SCAN relaxations of a search, in our DFT code, 43 runs (180 atoms): 107 to 2,681 s each on 4 vCPUs (AMD EPYC, AMD EPYC 9755, Intel Xeon).", "r²SCAN relaxation and single point, in our DFT code, 3 runs (180 atoms): 216 to 785 s each on 8 vCPUs (AMD EPYC, AMD EPYC 9755).", "single points in HSE06, DD-PBE0, HISS, with the search for lower states, in our DFT code, 2 runs (180 atoms): 40 to 44 s each on one H200.", "HSE06 relaxation and single point, in our DFT code, 2 runs (180 atoms): 22 to 26 s each on one H200.", "r²SCAN force constants by finite differences, in our DFT code, 3 runs (180 atoms): 232 to 394 s each on 8 vCPUs (AMD EPYC, AMD EPYC 9755).", "single points in HSE06, DD-PBE0, HISS, with the search for lower states, in our DFT code, 2 runs (180 atoms): 46 to 162 s each on one H100.", "HSE06 relaxation and single point, in our DFT code, 2 runs (180 atoms): 29 to 68 s each on one H100.", "the molecule O₂ in each method, in our DFT code (2 atoms): 43 s on one H200.", "the molecule H₂ in each method, in our DFT code (2 atoms): 44 s on one H200.", "r²SCAN relaxation and single point, in our DFT code (180 atoms): 12 s on one H200.", "single points in r²SCAN, HSE06, DD-PBE0, HISS, with the search for lower states, in our DFT code (180 atoms): 145 s on one H200.", "single points in HSE06, with the search for lower states, in our DFT code (180 atoms): 40 s on one H200."]}